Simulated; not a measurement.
{"formula": "CaMg2Au3", "space_group": "P4/mmm", "property": "relaxed structure and formation energy", "method": {"name": "r²SCAN", "program": "our DFT code", "known_error": "On alloys and other crystals with few anions or none in our tests, it missed measured formation enthalpies by 0.05 eV per atom and volumes by 1.5% on average. Its competing phases and elements may have used any of our builds. Put on one zero, their energies agreed within 0.13 meV per atom in nine of ten, but about one magnetic run in fifty ended in another state."}, "notes": ["A learned potential took the relaxation's first steps, and DFT finished it. No distortion of lower symmetry was looked for, except any that an order of spins or orbitals brings, so the crystal may be unstable against one.", "The values with spin–orbit coupling rest on a further run, with no atom moved. All the others leave it out. In our tests on six compounds, our DFT code and VASP differed by 0.01 eV per atom on average in the coupling's effect on the formation energy.", "The hull is built from a list of measured and predicted phases of these elements, in the same method. Most of those were relaxed by a learned potential and then loosely by DFT, which in a few left the potential's cell as it was.", "In our tests the cohesive energies of 22 transition metals missed by 0.4 eV per atom on average, and a compound carries its elements' errors in proportion.", "The states at the Fermi level are averaged over about 0.1 eV.", "A label such as Au1 counts that element's sites, in the structure's order.", "The formation energy is relative to fcc Ca, hcp Mg and fcc Au.", "Our list of phases has no other structure of this formula, so none was compared."], "structure": {"cell": {"a": 3.38, "c": 10.212}, "sites": [["Ca", "1a", 0, 0, 0], ["Mg", "2g", 0, 0, 0.345], ["Au", "1d", 0.5, 0.5, 0.5], ["Au", "2h", 0.5, 0.5, 0.1991]], "relaxed_in": "r²SCAN", "before_relaxation": {"source": "a calculated one from the Alexandria database", "space_group": "P4/mmm", "cell": {"a": 3.438, "c": 10.18}, "sites": [["Ca", "1a", 0, 0, 0], ["Mg", "2g", 0, 0, 0.3444], ["Au", "1d", 0.5, 0.5, 0.5], ["Au", "2h", 0.5, 0.5, 0.1981]]}}, "values": {"formation_energy_eV_per_atom": -0.668, "energy_above_hull_meV_per_atom": 23, "cohesive_energy_eV_per_atom": 3.3, "band_gap_eV": 0.0, "states_at_fermi_level_per_eV_per_atom": 0.36, "unenhanced_sommerfeld_coefficient_mJ_per_K2_per_mol_of_atoms": 0.85, "density_g_per_cm3": 9.67, "volume_Å3_per_atom": 19.45, "magnetic_order": "none", "formation_energy_with_spin_orbit_eV_per_atom": -0.678, "band_gap_with_spin_orbit_eV": 0.0, "states_at_fermi_level_with_spin_orbit_per_eV_per_atom": 0.36, "dimensions_of_bonding": 3, "is_polar": false, "nearest_neighbours_Å": {"Mg–Au": 2.82, "Ca–Au": 3.14}, "neighbours": {"Ca": "8 Au at 3.14 Å, 4 Ca at 3.38 Å and 2 Mg at 3.52 Å", "Mg": "8 Au (4 at 2.82 and 4 at 2.87 Å), 5 Mg (1 at 3.17 and 4 at 3.38 Å) and 1 Ca at 3.52 Å", "Au1": "8 Mg at 2.87 Å and 6 Au (2 at 3.07 and 4 at 3.38 Å)", "Au2": "4 Mg at 2.82 Å, 5 Au (1 at 3.07 and 4 at 3.38 Å) and 4 Ca at 3.14 Å"}, "lowest_mixture_of_other_formulas": [{"formula": "MgAu", "space_group": "Pm-3m", "share_of_atoms": 0.667, "formation_energy_eV_per_atom": -0.61, "structure_is_from": "the Materials Project"}, {"formula": "CaAu", "space_group": "P2_1/m", "share_of_atoms": 0.333, "formation_energy_eV_per_atom": -0.853, "structure_is_by_analogy": true}], "energy_above_that_mixture_meV_per_atom": 23}, "notes_on_the_results": {"notes": ["The relaxed crystal is itself among the listed phases, one from Alexandria.", "No lower state came from starting with parallel spins."]}, "run_times": {"relaxation_and_ground_state": ["The learned potential PET-MAD, first guess at the structure, which DFT may not use (6 atoms): 14 s on 4 vCPUs (AMD EPYC).", "Our DFT code, r²SCAN single point, 5 runs (6 atoms): from 6 s (100 k-points, spin-polarised) to 10 s (726 k-points) on 4 vCPUs (AMD EPYC), summing to 39 s.", "Our DFT code, r²SCAN relaxation (6 atoms, 324 k-points, 5 steps): 11 s on 4 vCPUs (AMD EPYC).", "Our DFT code, r²SCAN single point with band energies (6 atoms, 384 k-points, bands at 196 k-points): 11 s on 4 vCPUs (AMD EPYC).", "Our DFT code, r²SCAN single point with density of states (6 atoms, 144 k-points, 1,152-point k-mesh for the density of states): 19 s on 4 vCPUs (AMD EPYC).", "Our DFT code, r²SCAN+SOC single point with density of states (6 atoms, 144 k-points, 1,152-point k-mesh for the density of states): 13 s on 16 vCPUs (AMD EPYC).", "Together these used 9.7 vCPU-minutes."]}}